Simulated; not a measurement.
{"formula": "Ni3SiB", "space_group": "C2/m", "property": "optical response and colour of a metal", "method": {"name": "r²SCAN", "program": "dft", "known_error": "In our tests on 21 metals, its reflectance near 633 nm missed the measured one by 4 percentage points in the median, but by 19 to 28 in copper, TiN and AuAl₂, and in an earlier test by 38 in VN."}, "notes": ["The spectrum is that of independent particles, without local fields or spin–orbit coupling. The free electrons' damping isn't calculated, but taken as 0.1 eV. The transitions between bands are smeared by 0.1 eV, and their lifetimes, which would smooth peaks and dips, are left out.", "A reflectance is a flat surface's at normal incidence, and the colour is that of its mirror reflection in daylight. They and ε are means over polarisations. The film is free-standing and has that mean ε, and the sunlight is AM1.5G. The sphere is far smaller than the wavelength, and a value for a range is a mean over photon energy.", "The lowest plasmon is taken as the first energy at which ε₁ rises through zero with an ε₂ under 2, or under 5 if that zero is sharp. The strongest peak of energy loss can lie far higher. Over 8 eV ε₁ often grazes zero, so the plasmon can be many eV wide, and another zero could have counted. Its energy hasn't been tested against measurement."], "structure": {"cell": {"a": 11.554, "b": 2.818, "c": 6.052, "beta": 95.5}, "sites": [["Ni", "4i", 0.0532, 0, 0.2063], ["Ni", "4i", 0.2543, 0, 0.8018], ["Ni", "4i", 0.3941, 0, 0.4473], ["Si", "4i", 0.4009, 0, 0.0806], ["B", "4i", 0.2089, 0, 0.4395]], "relaxed_in": "r²SCAN", "starting_structure": "a calculated one from the Alexandria database"}, "values": {"unscreened_plasma_energy_of_free_electrons_eV": 3.29, "least_unscreened_plasma_energy_over_polarisations_eV": 2.52, "polarisation_of_plasmon_and_onset": "in the direction in which the crystal conducts best", "lowest_plasmon_eV": 21.74, "interband_onset_eV": null, "reflectance_percent": {"450 nm": 47, "550 nm": 52, "633 nm": 55, "650 nm": 56}, "permittivity_at_633_nm": {"ε1": 0.29, "ε2": 21}, "interband_ε2": {"0.5 eV": 30, "0.75 eV": 32, "1 eV": 34, "1.25 eV": 36, "1.5 eV": 29, "2 eV": 20, "3 eV": 12, "5 eV": 9.6}, "colour_CIELAB": {"L*": 77, "a*": 1, "b*": 5, "C*": 5}, "sunlight_absorbed_by_an_opaque_piece_percent": 45, "daylight_through_a_10_nm_film_percent": 25, "width_of_hyperbolic_range_eV": 0.0, "absorption_of_a_small_sphere_in_water_um2_per_um3": {"400 to 700 nm": 16, "700 to 1350 nm": 4.3}, "mean_interband_ε2_from_800_to_2500_nm": 33}, "ground_state": {"method": "r²SCAN", "program": "dft", "energy_above_hull_meV_per_atom": 65, "magnetic_order": "none"}, "notes_on_the_results": {"notes": ["The free electrons' plasma energy is 3.29 eV (4.1 at 36° from c, 3.0 at 42° from a and 2.5 along b). The plasmon is given for light polarised in the direction in which the crystal conducts best. That polarisation's ε₁ first rises through zero at 0.62 eV, but with an ε₂ of 39 that is too damped to count as a plasmon. The lowest zero that is sharp, or has little loss, is the plasmon at 21.74 eV.", "Up to 8 eV, the mean ε₂ of the transitions between bands has a local peak of 38 at 1.2 eV. For light polarised in the direction in which the crystal conducts best, the ε₂ of the transitions between bands is already over 1 at 0.3 eV, the lowest energy that is looked at, so no onset is given. A clear window, in which it stays under 1 just above the plasmon, is looked for only where the plasmon lies under 5 eV.", "At 633 nm, by axis, ε is −4.0 + 20i along b, −2.6 + 19i at 35° from a and 7.4 + 24i at 41° from c. Depending on the polarisation, the reflectance runs from 53 to 58%, a contrast of 4 points by the unrounded values.", "The absorption of a small sphere of it in water has no strong, clear peak between 0.5 and 5 eV, but rises to 40 μm² per μm³ by 5 eV. The sphere's plasmon needs ε₁ near −3.5 and a small ε₂.", "From 1.21 eV to 3.37 eV, ε₁ is negative for one polarisation and positive for another, and that is the widest of several such stretches. But to count as hyperbolic it has to be larger in size than ε₂ in both, and no such range is 0.05 eV wide. Within that stretch it comes nearest at 1.92 eV, where ε is −4.3 + 21i along b and 7.9 + 23i at 40° from c."]}, "run_times": {"this_property": ["r²SCAN single point with independent-particle optics (10 atoms, 648 k-points, 324-point k-mesh for the optics, 126 bands, k·p interpolation between the k-points): 42 s on 16 vCPUs (AMD EPYC)."]}}